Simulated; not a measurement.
{"formula": "Co3IrTe8", "space_group": "C2/m", "property": "Bader charges", "method": {"name": "r²SCAN+rVV10, with Bader's analysis of the density", "program": "our DFT code", "known_error": "In our tests on over 100 crystals, our DFT code's and VASP's mean charges of an element differed by 0.01 e in the median, and by about 0.3 e at most, in perchlorates, where our DFT code's match a calculation with all the electrons."}, "notes": ["Sites are numbered by element in the order of the structure's list, and are given only where an element's atoms differ by 0.05 e or more.", "A Bader charge is not an oxidation state: in a salt it's usually smaller, and in an alloy it also counts how the atoms share the space.", "Our own script averages the atoms' charges, and gives any maximum of the density on a bond between two like atoms of a non-metal or metalloid to those atoms.", "Electrons between the atoms, as in an electride, count as an atom's unless the density has a maximum there.", "The values leave out spin–orbit coupling."], "structure": {"cell": {"a": 11.052, "b": 7.592, "c": 8.595, "beta": 130.01}, "sites": [["Co", "2a", 0, 0, 0], ["Co", "4f", 0.25, 0.25, 0.5], ["Ir", "2b", 0, 0.5, 0], ["Te", "4i", 0.0486, 0, 0.3326], ["Te", "4i", 0.4491, 0, 0.6564], ["Te", "8j", 0.2083, 0.242, 0.172]], "relaxed_in": "r²SCAN+rVV10", "starting_structure": "a calculated one from the Alexandria database"}, "values": {"mean_charges_e": {"Co": 0.1, "Ir": -0.45, "Te": 0.02}, "charges_of_unlike_sites_e": {"Te1": -0.06, "Te2": 0.05, "Te3": 0.04}, "mean_basin_volumes_Å3": {"Co": 12.2, "Ir": 19.9, "Te": 27.5}}, "ground_state": {"method": "r²SCAN+rVV10", "program": "our DFT code", "energy_above_hull_meV_per_atom": 34, "magnetic_order": "none"}, "run_times": {"this_property": ["Our DFT code, r²SCAN+rVV10 single point with Bader charges (12 atoms, 336 k-points): 27 s on 16 vCPUs (AMD EPYC)."]}}